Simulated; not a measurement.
{"formula": "YPdAs", "space_group": "P6_3/mmc", "property": "electric field gradients and quadrupole couplings", "method": {"name": "r²SCAN", "program": "dft", "known_error": "In our tests on 74 crystals, 83 quadrupole couplings of various elements lay typically 10% from the measured ones, and within 25% four times in five, though small ones can be far off."}, "notes": ["The gradients are for atoms at rest. Vzz is the tensor's principal value of largest size. A coupling is the size of eQVzz/h, for the isotope's tabulated quadrupole moment Q (Stone, IAEA, INDC(NDS)-0833, 2021)."], "caution": "Some of these results are doubtful; see the notes after them.", "structure": {"cell": {"a": 4.295, "c": 7.531}, "sites": [["Y", "2a", 0, 0, 0], ["Pd", "2c", "1/3", "2/3", 0.25], ["As", "2d", "1/3", "2/3", 0.75]], "relaxed_in": "r²SCAN", "starting_structure": "a calculated one from the Alexandria database"}, "values": {"sites": {"Y": {"Vzz_1e21_V_per_m2": 0.31, "asymmetry": 0.0}, "Pd": {"Vzz_1e21_V_per_m2": null}, "As": {"Vzz_1e21_V_per_m2": -5.99, "asymmetry": 0.0, "Vzz_axis": "along c", "isotope": "75As", "quadrupole_coupling_size_MHz": 45.0, "highest_NQR_line_MHz": 22.5}}}, "ground_state": {"method": "r²SCAN", "program": "dft", "energy_above_hull_meV_per_atom": 21, "magnetic_order": "none"}, "notes_on_the_results": {"notes": ["In 10²¹ V/m², Vzz comes out as +14.1 (asymmetry 0.00) at Pd. That isn't given as a value, since it's what is left of large parts that cancel, on which our codes have disagreed.", "By Löwdin's projections, As's p orbital along the axis of Vzz holds 1.42 electrons, and the two across it 1.30 each on average. These counts move charge from anions to cations, so they compare only between sites with like neighbours, and to about 0.03 electron. In our tests an imbalance of under 0.2 electron followed the gradient poorly.", "At Y, a coarser mesh of k-points may change the gradient by up to a quarter, or by 0.04 × 10²¹ V/m² where it is small.", "The remaining notes are on the crystal's structure and ground state.", "Another structure of this formula, one built by analogy with a form of TbPdAs, in space group Pnma, lies 21 meV per atom below the crystal."]}, "run_times": {"this_property": ["r²SCAN single point with electric field gradients, 2 runs (6 atoms): 18 s (2,025 k-points) and 40 s (3,971 k-points) on 4 vCPUs (Intel Xeon).", "r²SCAN single point (6 atoms, 1,008 k-points): 26 s on 4 vCPUs (Intel Xeon).", "Together these used 5.6 vCPU-minutes."]}}